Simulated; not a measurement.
{"formula": "TaSi2", "space_group": "P6_422", "property": "barrier to an atom's migration", "of": {"atom": "Si", "mechanism": "vacancy", "path": "the easiest that leads in all three directions"}, "method": {"name": "r²SCAN in a supercell, on paths from nudged elastic bands in the learned potential PET-MAD", "program": "The DFT code, with UPET 0.3.1 and ASE 3.30 for the paths", "known_error": "For vacancies in eight pure metals in our tests, plain r²SCAN missed measured barriers by 0.12 eV on average."}, "notes": ["The barrier is the least energy, above the lowest form of one isolated vacancy, at which the hops that were found join into one network in three directions. The energy to make the vacancy, its binding to other defects, and zero-point motion are left out.", "The supercell has 72 atoms and repeats every 9.6 Å, with the crystal's lattice held. The vacancy is neutral, since the crystal is a metal.", "The potential's own values and the size corrections come from structures that the learned potential PET-MAD relaxed and DFT didn't. The potential was trained on r²SCAN.", "Each energy has its own size correction, for the strain between the defect and its periodic copies, which the potential finds in a cell of 216 atoms.", "Fixed settings of the search for hops, unless a run says otherwise: BFGS relaxes the defect's forms to 0.015 eV/Å or for 150 steps, whichever comes first. A band starts with 5 to 9 images between its ends, and has springs of 1 eV/Å² and the improved tangent. FIRE moves it to 0.3 eV/Å or for 25 steps, and then, with its top image climbing and looser limits for the others, to 0.04 eV/Å or for 80 steps. A band that passes a resting place is split there. A top image that hasn't settled is then moved on its own, by BFGS. A hop is given up if its ends relax to other places, if over 0.12 eV/Å is left on its top image, or if an atom jumps over 2.2 Å between images. In a larger cell BFGS relaxes each form and saddle to 0.01 eV/Å or for 110 steps, with a saddle kept from moving along its band. Any band still running 120 minutes into the search is stopped, and so is any relaxation at 180 minutes.", "Fixed settings of DFT's correction of a hop: it takes up to 10 quasi-Newton steps, which start from the potential's force constants and move no atom over 0.2 Å. They end once the next is predicted to change the energy by under 0.02 eV, or 0.06 after the last that is allowed, and that change is added. A saddle whose first forces reach 0.15 eV/Å (rms) is also tested by a step off it, if any step is left.", "The values leave out spin–orbit coupling."], "caution": "Some of these results are doubtful; see the notes after them.", "values": {"barrier_in_all_three_directions_eV": 0.95, "hops_calculated_in_DFT": [{"between": "two Si sites", "length_Å": 2.55, "direction": "along ⟨1 −1 2⟩", "saddle_above_the_lowest_form_eV": 0.95}], "neighbours_of_the_moving_atom": {"at_the_limiting_saddle": "2 Ta at 2.45 Å and 4 Si at 2.63 to 2.67 Å", "nearest_other_atom_there": "Ta at 3.35 Å", "nearest_Ta_there_had_they_not_moved": "2.34 Å", "nearest_Ta_when_it_is_on_its_lattice_site": "5 at 2.60 to 2.83 Å"}, "size_correction_in_the_barrier_eV": 0.01, "by_the_learned_potential_alone": {"barrier_in_all_three_directions_eV": 0.68, "energies_along_the_limiting_hop_without_size_correction_eV": [0.0, 0.3, 0.61, 0.67, 0.6, 0.27, 0.0], "limiting_hop_bows_by_Å": 0.2}}, "structure": {"cell": {"a": 4.779, "c": 6.555}, "sites": [["Ta", "3c", 0.5, 0, 0], ["Si", "6i", 0.1583, 0.3166, 0]], "relaxed_in": "r²SCAN", "starting_structure": "a measured one from the Crystallography Open Database"}, "ground_state": {"method": "r²SCAN", "program": "dft", "energy_above_hull_meV_per_atom": 0, "magnetic_order": "none"}, "notes_on_the_results": {"notes": ["The path also needs 1 other kind of hop, with a lower saddle, which this calculation left to the potential. Only hops between Si's own sites were tried, though in an alloy a path through another element's may be lower.", "On the potential's vacancy and saddle, r²SCAN found forces of 0.12 eV/Å (rms). Relaxing them in r²SCAN moved atoms by up to 0.10 Å. That took 1 step for the vacancy and 1 step for the saddle.", "The easiest path, which crosses the crystal along a, or along a like direction in a separate row, takes 0.50 eV, by a calculation that rests partly on structures which only the potential relaxed.", "In the supercell the potential has 0.32 eV for the saddle that limits its own easiest path, and on the same structures, with no atom moved, a second potential, PET-OMat, has 0.52 eV.", "The search follows a limited number of forms and hops, and can miss a lower path. Of 5 candidate hops, 3 were followed to a saddle."]}, "run_times": {"this_property": ["The learned potential PET-MAD, relaxations and nudged elastic bands for a vacancy's hops (71 atoms, at least 3 paths, minima and saddles relaxed again with 215 atoms): 2.2 min on 16 vCPUs (AMD EPYC).", "The learned potential PET-MAD, finite-difference Hessian to precondition DFT's steps, 2 runs (71 atoms): 71 to 91 s each on 4 vCPUs (AMD EPYC).", "r²SCAN single point, 4 runs (71 atoms, 100 k-points): 2.1 to 2.5 min each on 16 vCPUs (AMD EPYC), summing to 8.7 min.", "Together these used 3.1 vCPU-hours."]}}